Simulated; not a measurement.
{"formula": "Fe2P", "space_group": "P-62m", "property": "the elastic constants, and the bulk, shear and Young's moduli", "method": {"name": "small strains, starting from the crystal as relaxed in BEEF-vdW", "program": "VASP 6.6.1", "run_in": "BEEF-vdW", "as_run": ["VASP strained the relaxed crystal, in BEEF-vdW."], "in_general": "The cell is strained slightly along each independent direction, its atoms are relaxed, and the elastic constants are read from the stresses, in the ground state's own method and magnetic order. The moduli are Hill's means for a dense polycrystal at 0 K. They say how a perfect crystal gives at first, and nothing of when it yields or breaks. Our DFT code, VASP or ABINIT gives the forces and stresses, and our own scripts fit the constants to them. Outside our DFT code they also relax the atoms, and they correct VASP's stress for its cutoff."}, "notes": ["VASP strained the relaxed crystal, in BEEF-vdW."], "values": {"bulk_modulus_in_GPa": 214, "shear_modulus_in_GPa": 99, "Young's_modulus_in_GPa": 257}, "structure": {"cell": {"a": 5.824, "c": 3.425}, "sites": [["Fe", "3f", 0.4097, 0, 0], ["Fe", "3g", 0.7431, 0, 0.5], ["P", "1a", 0, 0, 0], ["P", "2d", "1/3", "2/3", 0.5]], "relaxed_in": "BEEF-vdW", "starting_structure": "a measured one from the Crystallography Open Database"}, "notes_on_the_results": {"notes": ["Elastic constants in GPa (atoms relaxed under strains of about 2%, x along a and y in the plane of a and b, averaged over magnetic domains): C₁₁ = 350, C₁₂ = 147, C₁₃ = 158, C₃₃ = 305, C₄₄ = 108.", "A polycrystal, by Hill's mean: bulk modulus 214 GPa, shear modulus 99.0 GPa, Young's modulus 257 GPa, Poisson's ratio 0.30."]}, "run_times": {"this_calculation": ["The learned potential PET-OMat, finite-difference Hessian to precondition DFT's relaxation, 7 runs (9 atoms): 11 to 15 s each on 4 vCPUs, summing to 89 s.", "VASP, BEEF-vdW relaxation in a fixed cell for the elastic constants, 7 runs (9 atoms, 1,700 k-points, spin-polarised): from 64 min (6 steps) to 2.3 h (4 steps) on 16 vCPUs, summing to 11 h.", "Together these used 179 vCPU-hours."]}}